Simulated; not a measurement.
{"formula": "La5In4Al", "space_group": "P4/mmm", "property": "optical response and colour of a metal", "method": {"name": "r²SCAN", "program": "dft", "known_error": "In our tests on 21 metals, its reflectance near 633 nm missed the measured one by 4 percentage points in the median, but by 19 to 28 in copper, TiN and AuAl₂, and in an earlier test by 38 in VN."}, "notes": ["The spectrum is that of independent particles, without local fields or spin–orbit coupling. The free electrons' damping isn't calculated, but taken as 0.1 eV. The transitions between bands are smeared by 0.1 eV, and their lifetimes, which would smooth peaks and dips, are left out.", "A reflectance is a flat surface's at normal incidence, and the colour is that of its mirror reflection in daylight. They and ε are means over polarisations. The film is free-standing and has that mean ε, and the sunlight is AM1.5G. The sphere is far smaller than the wavelength, and a value for a range is a mean over photon energy. The dip is the lowest clear local minimum from 390 to 750 nm, and its place is only rough.", "r²SCAN misplaces the f levels of La, so the transitions from or to them are unreliable.", "The lowest plasmon is taken as the first energy at which ε₁ rises through zero with an ε₂ under 2, or under 5 if that zero is sharp. The strongest peak of energy loss can lie far higher. Over 8 eV ε₁ often grazes zero, so the plasmon can be many eV wide, and another zero could have counted. Its energy hasn't been tested against measurement."], "values": {"unscreened_plasma_energy_of_free_electrons_eV": 3.0, "least_unscreened_plasma_energy_over_polarisations_eV": 2.71, "polarisation_of_plasmon_and_onset": "across c", "lowest_plasmon_eV": 11.62, "interband_onset_eV": null, "reflectance_percent": {"450 nm": 61, "550 nm": 61, "633 nm": 56, "650 nm": 57}, "permittivity_at_633_nm": {"ε1": -2.2, "ε2": 21}, "dip_in_reflectance": {"wavelength_nm": 620, "reflectance_percent": 56}, "interband_ε2": {"0.5 eV": 16, "0.75 eV": 37, "1 eV": 52, "1.25 eV": 45, "1.5 eV": 35, "2 eV": 21, "3 eV": 9.5, "5 eV": 5.3}, "plasmonic_quality_−ε1/ε2_at_633_nm": 0.11, "colour_CIELAB": {"L*": 82, "a*": -4, "b*": -1, "C*": 5}, "sunlight_absorbed_by_an_opaque_piece_percent": 38, "daylight_through_a_10_nm_film_percent": 20, "width_of_hyperbolic_range_eV": 0.0, "absorption_of_a_small_sphere_in_water_um2_per_um3": {"400 to 700 nm": 17, "700 to 1350 nm": 3.8}, "mean_interband_ε2_from_800_to_2500_nm": 40}, "structure": {"cell": {"a": 3.91, "c": 19.834}, "sites": [["La", "1a", 0, 0, 0], ["La", "2g", 0, 0, 0.2042], ["La", "2g", 0, 0, 0.4066], ["In", "2h", 0.5, 0.5, 0.1022], ["In", "2h", 0.5, 0.5, 0.3054], ["Al", "1d", 0.5, 0.5, 0.5]], "relaxed_in": "r²SCAN", "starting_structure": "a calculated one from the Alexandria database"}, "ground_state": {"method": "r²SCAN", "program": "dft", "energy_above_hull_meV_per_atom": 34, "magnetic_order": "none"}, "notes_on_the_results": {"notes": ["The free electrons' plasma energy is 3.00 eV (3.1 across c and 2.7 along c). The plasmon is given for light polarised across c, where the crystal conducts best. That polarisation's ε₁ first rises through zero at 0.42 eV, but with an ε₂ of 23 that is too damped to count as a plasmon. The lowest zero that is sharp, or has little loss, is the plasmon at 11.62 eV.", "Up to 8 eV, the mean ε₂ of the transitions between bands has local peaks of 52 at 1.0 eV and 8.2 at 5.8 eV. For light polarised across c, the ε₂ of the transitions between bands is already over 1 at 0.3 eV, the lowest energy that is looked at, so no onset is given. A clear window, in which it stays under 1 just above the plasmon, is looked for only where the plasmon lies under 5 eV.", "Between 0.5 and 5 eV, a small sphere of it in water absorbs with its most prominent peak at 4.11 eV, where its cross-section for each volume is 96 μm² per μm³ and ε is −2.7 + 4.3i. The sphere's plasmon needs ε₁ near −3.5 and a small ε₂.", "From 5.41 eV to 5.64 eV, ε₁ is negative for one polarisation and positive for another, and that is the widest of several such stretches. But to count as hyperbolic it has to be larger in size than ε₂ in both, and no such range is 0.05 eV wide. Within that stretch it comes nearest at 5.51 eV, where ε is −0.26 + 6.3i across c and 0.27 + 6.1i along c."]}, "run_times": {"this_property": ["r²SCAN single point with independent-particle optics (10 atoms, 256 k-points, 128-point k-mesh for the optics, 200 bands, k·p interpolation between the k-points): 2.9 min on 4 vCPUs (AMD EPYC)."]}}